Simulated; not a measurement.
{"film": "amorphous In–Ga–Zn oxide (In:Ga:Zn = 2:1:2)", "defect": "an oxygen vacancy", "method": "Plane-wave PAW DFT in VASP 6.6.1, with the potentials In_d, Ga_d_GW, Zn, O and H, at 450 eV, in a periodic amorphous cell of about 72 metal atoms, made self-consistent at the one k-point (¼, ¼, ¼). Each run begins with a rough one in PBEsol, which in a charged cell gives a BRMIX warning, as it starts from neutral atoms. Every run is a single point at a structure that r²SCAN relaxed in our DFT code, in a cell that a learned potential had quenched. A defect's structure is a minimum from a search about one site. It needn't be the lowest there, nor its charge the stable one. The cell has one defect for about 100 O, and a uniform background cancels any charge. Its O are matched to the perfect film's by the least movement, which also names any vacant site, and a distance from the defect is from the nearest of that site and its H. r²SCAN and LAK are meta-GGAs, and HSE06 is a screened hybrid. A quadrupole coupling, as NMR sees it, is C_Q = eQV_zz/h, where V_zz is the largest principal value in size of the electric field gradient at the nucleus, with the atoms at rest and no spin. η is that tensor's asymmetry, from 0 to 1, and near 1 the sign of C_Q means little. Q is 2.85783 for ²H, −25.58 for ¹⁷O, 772 for ¹¹⁵In, 107 for ⁷¹Ga and 122 for ⁶⁷Zn, in mb (Pyykkö, Mol. Phys. 116, 1328, 2018), the last good to 8%. The cores are frozen, so their polarisation is left out. The atoms described are any H, any hydroxyl's O, the nearest metal to any H on metal and, where electrons are trapped, the nearby metal or pair of metals whose spheres gain most s electrons in r²SCAN. Beside an H, those must also match the metals that hold the electrons in our DFT code. If that leaves no O or no metal, the most changed one is added, which is that within 4 Å whose 1s level the defect moves most, up or down. In, Ga and Zn count as bonded to O within 2.65, 2.35 and 2.5 Å, and to H within 2.45, 2.2 and 2.25, and H to O within 1.3.", "film's_making": "The film is modelled by 7 cubic, periodic and stoichiometric cells of 161 atoms, with no surface and no hydrogen of their own. A learned potential cooled each from a melt, at 10 K/ps from 1,900 to 700 K, at no pressure. 1 more of this film's cells was dropped for beginning to crystallise. r²SCAN relaxed the cells to zero pressure, though a cube keeps a shear stress of about 1 GPa, and aged them: it put a vacancy (neutral, and +2) or a proton at each O, or a hydride beside each metal atom, relaxed, undid that and relaxed again, and kept any form that was over 0.04 eV lower with no O–O or metal–metal bond. A wider search can still find lower ones. A sputtered or ALD film isn't made so, and its structure may differ.", "known_errors": "Against PySCF's r²SCAN with all electrons in 11 small molecules, the gradients at In, Ga and Zn were on average 10 to 12% too small with the usual potentials, and 2 to 4% with semicore ones, which free the next s and p shells. With either they were about 4% too small at O, and 3% too large at H. In four cells of amorphous InGaZnO₄, semicore potentials raised In's by 10%, Ga's by 9% and Zn's by 4%. No value here is corrected for that. In five defects' cells with the usual potentials, a cutoff of 600 eV or four k-points moved an element's in r²SCAN by under 1% on average. No larger cell was tried, and no second code has repeated a film.", "lab_check": "Against seven measured couplings of Zn, Ga and O in crystalline oxides and hydroxides, r²SCAN's median miss was 20%, which misses our bar of 15%, LAK's 20% and HSE06's 18%. r²SCAN's were 20 to 26% too small at three Ga, 43% at the one Zn, and up to 17% too large at three O. With semicore potentials, which we tried afterwards, its median miss was 18%. We found none at In or H, or in a film.", "series": "Quadrupole couplings: oxygen vacancies in amorphous In–Ga–Zn oxide (In:Ga:Zn = 2:1:2)", "cell": {"name": "cell 2, site 97", "atoms_with_no_defect": "In28 Ga14 Zn28 O91", "side_Å": 12.71, "film's_density_g/cm³": 6.03}, "charge": "+2", "metals_about_the_vacant_site_in_the_perfect_film": "In2Zn", "atoms_within_4_Å_of_the_defect_or_described_below,_by_their_numbers_in_this_cell,_xyz_in_Å": "the vacant site: 0.00 0.00 0.00; In 1: 0.17 1.17 -1.70; O 80: 1.27 1.90 0.27; In 6: 1.13 -2.14 0.02; O 96: -1.87 1.39 -0.91; O 83: 2.11 -0.78 1.22; Zn 53: -2.32 0.92 0.96; O 81: -2.38 -1.02 1.00; O 132: -0.32 -2.67 -1.39; Ga 32: 2.72 0.95 1.01; O 134: 0.10 -0.18 -3.30; O 70: -1.28 1.80 2.47; O 109: -0.51 -2.98 1.41; Zn 51: 0.25 2.83 1.81; O 94: 2.65 -1.70 -1.54; Ga 39: -1.78 -1.95 2.45; O 133: -0.11 3.17 -1.78; O 152: 2.37 1.41 -2.67; O 73: 1.63 0.90 3.43; Zn 58: -0.19 0.80 3.87; Zn 66: -1.79 3.50 -0.74", "about_this_form": ["A wider search in r²SCAN has since found a lower form at this site and charge."], "nuclei": [{"nucleus": "¹⁷O of atom 80", "is": "the most changed O within 4 Å", "neighbours_(and_how_many_O_each_metal_has)": "Ga at 1.88 Å (4 O), Zn at 2.07 Å (4 O), In at 2.25 Å (6 O), In at 2.37 Å (5 O)", "from_the_defect_Å": 2.31, "in_the_perfect_film": "Ga at 1.80 Å (5 O), Zn at 1.94 Å (4 O), In at 2.08 Å (6 O)", "moved_from_there_Å": 0.79, "in_the_perfect_film_in_r²SCAN": {"C_Q_MHz": -5.47, "η": 0.75}, "C_Q_MHz": {"r²SCAN": 3.14, "LAK": 2.98, "HSE06": 3.3}, "η": {"r²SCAN": 0.29, "LAK": 0.31, "HSE06": 0.27}}, {"nucleus": "¹¹⁵In of atom 1", "is": "the most changed metal within 4 Å", "neighbours": "O at 2.02, 2.10, 2.20, 2.37 and 2.42 Å; nearest metal Zn at 3.15 Å", "from_the_defect_Å": 2.07, "in_the_perfect_film": "O at 2.02, 2.05, 2.08 and 2.17 Å; nearest metal Zn at 3.09 Å", "moved_from_there_Å": 0.4, "in_the_perfect_film_in_r²SCAN": {"C_Q_MHz": 347, "η": 0.33}, "C_Q_MHz": {"r²SCAN": -321, "LAK": -317, "HSE06": -342}, "η": {"r²SCAN": 0.64, "LAK": 0.63, "HSE06": 0.65}}], "other_atoms_within_4_Å": {"columns": "the atom (and its neighbours), its distance from the defect in Å, C_Q in MHz in the perfect film in r²SCAN, the same here in r²SCAN, LAK and HSE06, and η here in r²SCAN", "rows": ["In 6 (5 O, was 6 O) 2.42 202 -252 -250 -270 0.18", "O 96 (InZn3) 2.50 1.76 3.12 3.05 3.17 0.38", "O 83 (InGaZn) 2.56 4.06 5.35 -5.00 -5.60 0.99", "Zn 53 (4 O, was 5 O) 2.67 6.5 12.8 13.0 13.2 0.62", "O 81 (GaZn2) 2.77 4.89 4.66 4.37 4.79 0.26", "O 132 (In3) 3.03 4.92 5.15 4.61 5.53 0.34", "Ga 32 (4 O, was 5 O) 3.05 27.1 12.9 13.2 13.4 0.88", "O 134 (In2Zn2) 3.31 -3.10 -4.53 -4.21 -4.78 0.29", "O 70 (GaZn3) 3.31 -1.33 -1.35 -1.36 -1.42 0.89", "O 109 (In3Ga) 3.33 -1.17 -1.33 -1.21 -1.42 0.51", "Zn 51 (4 O) 3.37 -16.4 -14.0 -14.3 -14.4 0.63", "O 94 (InGaZn2) 3.51 -1.37 -1.41 -1.33 -1.52 0.21", "Ga 39 (5 O) 3.61 -16.4 -16.6 -16.7 -17.3 0.60", "O 133 (In2Zn2) 3.64 3.15 2.70 2.62 2.86 0.92", "O 152 (InGa2Zn, was Ga2Zn) 3.84 4.40 2.53 2.39 2.64 0.32", "O 73 (InZn2, was InGaZn2) 3.90 3.51 3.18 2.96 3.34 0.61", "Zn 58 (4 O) 3.96 15.1 -19.6 -19.8 -20.4 0.66", "Zn 66 (4 O) 4.00 30.0 27.1 27.6 27.4 0.52"]}, "run_times": ["r²SCAN ground state, with core levels and field gradients, in VASP, 2 runs (160 to 161 atoms): 622 to 639 s each on 16 vCPUs (AMD EPYC).", "LAK ground state, with core levels and field gradients, in VASP (160 atoms): 836 s on 16 vCPUs (AMD EPYC).", "HSE06 ground state, with core levels and field gradients, in VASP (160 atoms): 4,053 s on 16 vCPUs (AMD EPYC)."]}